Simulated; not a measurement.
{"formula": "InTe3", "space_group": "Cmcm", "property": "plasma frequency and Fermi velocity", "method": {"name": "r²SCAN+rVV10", "program": "The DFT code and BoltzTraP2 26.3.1", "known_error": "In our tests on 28 metals, its plasma frequencies missed the measured ones by 13% in the median and were mostly too high, most of all in the magnets Fe and FeSn, at 1.7 and 2.6 times the measured."}, "notes": ["BoltzTraP2 interpolated the bands from 14307 irreducible k-points. The sums over the Fermi surface are at 300 K, without spin–orbit coupling. The plasma frequency is Drude's, unscreened. All electrons are taken to have one mean free path λ, which isn't calculated. Correlations that make electrons heavier are left out."], "values": {"plasma_frequency_eV": 5.81, "rms_fermi_velocity_1e5_m_per_s": 11.1, "resistivity_times_mean_free_path_1e-16_ohm_m2": 18.6, "lowest_plasma_frequency_eV": 1.82, "highest_plasma_frequency_eV": 7.18, "resistivity_times_mean_free_path_along_best_axis_1e-16_ohm_m2": 13.1, "resistivity_times_mean_free_path_along_worst_axis_1e-16_ohm_m2": 85.0}, "structure": {"cell": {"a": 4.387, "b": 25.621, "c": 4.371}, "sites": [["In", "4c", 0, 0.1896, 0.25], ["Te", "4c", 0, 0.0746, 0.25], ["Te", "4c", 0, 0.3036, 0.25], ["Te", "4c", 0, 0.4332, 0.25]], "relaxed_in": "r²SCAN+rVV10", "starting_structure": "a calculated one from the Alexandria database"}, "ground_state": {"method": "r²SCAN+rVV10", "program": "dft", "energy_above_hull_meV_per_atom": 79, "magnetic_order": "none"}, "notes_on_the_results": {"notes": ["The plasma frequency is 7.18 eV along a, 6.82 along c and 1.82 along b, with a root mean square of 5.81. On their own k-mesh, these sums have 0.32 states per eV and atom at the Fermi level.", "The resistivity times λ is 13.1 × 10⁻¹⁶ Ω m² along a, 13.8 along c and 85.0 along b, with a harmonic mean of 18.6.", "The remaining notes are on the crystal's structure and ground state.", "The crystal's relaxation began in space group P2_1/m with 8 atoms in the primitive cell, and ended within 0.03 Å of the higher symmetry of space group Cmcm."]}, "run_times": {"this_property": ["r²SCAN+rVV10 single point with band energies, 19 runs (8 atoms, 196 k-points): from 8 s (bands at 98 k-points) to 59 s (bands at 2,044 k-points) on 16 vCPUs (AMD EPYC), summing to 11 min.", "BoltzTraP2, band interpolation and Boltzmann transport, 4 runs (8 atoms, 5 bands): from 8 s (98 irreducible k-points) to 21 s (1,824 irreducible k-points) on 4 vCPUs (AMD EPYC), summing to 47 s.", "BoltzTraP2, band interpolation and Boltzmann transport, 2 runs (8 atoms, 5 bands): 63 s (5,096 irreducible k-points) and 11 min (14,307 irreducible k-points) on 32 vCPUs.", "Together these used 9.6 vCPU-hours."]}}